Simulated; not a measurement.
{"formula": "MgCuZn3", "space_group": "Cmcm", "property": "relaxed structure and formation energy", "method": {"name": "r²SCAN", "program": "dft", "known_error": "On alloys and other crystals with few anions or none in our tests, it missed measured formation enthalpies by 0.05 eV per atom and volumes by 1.5% on average. Its competing phases and elements may have used any of our builds. Put on one zero, their energies agreed within 0.13 meV per atom in nine of ten, but about one magnetic run in fifty ended in another state."}, "notes": ["A learned potential took the relaxation's first steps, and DFT finished it. No distortion of lower symmetry was looked for, except any that an order of spins or orbitals brings, so the crystal may be unstable against one.", "The hull is built from a list of measured and predicted phases of these elements, in the same method. Most of those were relaxed by a learned potential and then loosely by DFT, which in a few left the potential's cell as it was.", "In our tests the cohesive energies of 22 transition metals missed by 0.4 eV per atom on average, and a compound carries its elements' errors in proportion.", "The states at the Fermi level are averaged over about 0.1 eV.", "A label such as Zn1 counts that element's sites, in the structure's order.", "The formation energy is relative to hcp Mg, fcc Cu and hcp Zn.", "Our list of phases has no other structure of this formula, so none was compared."], "caution": "Some of these results are doubtful; see the notes after them.", "values": {"formation_energy_eV_per_atom": -0.073, "energy_above_hull_meV_per_atom": 86, "cohesive_energy_eV_per_atom": 2.08, "band_gap_eV": 0.0, "states_at_fermi_level_per_eV_per_atom": 0.3, "unenhanced_sommerfeld_coefficient_mJ_per_K2_per_mol_of_atoms": 0.7, "density_g_per_cm3": 6.14, "volume_Å3_per_atom": 15.36, "magnetic_order": "none", "dimensions_of_bonding": 3, "is_polar": false, "nearest_neighbours_Å": {"Cu–Cu": 2.45, "Cu–Zn": 2.49, "Zn–Zn": 2.49, "Mg–Zn": 2.83}, "neighbours": {"Mg": "8 Zn (2 at 2.83, 4 at 2.89 and 2 at 3.04 Å), 4 Cu at 3.00 Å and 2 Mg at 3.11 Å", "Cu": "2 Cu at 2.45 Å, 6 Zn (2 at 2.49 and 4 at 2.53 Å) and 4 Mg at 3.00 Å [icosahedron]", "Zn1": "2 Cu at 2.49 Å, 6 Zn (2 at 2.49 and 4 at 2.79 Å) and 2 Mg at 2.83 Å", "Zn2": "5 Zn at 2.49 to 2.79 Å, 2 Cu at 2.53 Å and 3 Mg (2 at 2.89 and 1 at 3.04 Å)"}, "lowest_mixture_of_other_formulas": [{"formula": "Mg2CuZn3", "space_group": "R-3m", "share_of_atoms": 0.415, "formation_energy_eV_per_atom": -0.198, "structure_is_from": "Alexandria"}, {"formula": "Cu17Zn35", "space_group": "P1", "share_of_atoms": 0.4, "formation_energy_eV_per_atom": -0.115, "structure_is_from": "the Materials Project"}, {"formula": "MgZn2", "space_group": "P6_3/mmc", "share_of_atoms": 0.185, "formation_energy_eV_per_atom": -0.165, "structure_is_from": "the Materials Project"}], "energy_above_that_mixture_meV_per_atom": 86}, "structure": {"cell": {"a": 5.134, "b": 12.204, "c": 4.901}, "sites": [["Mg", "4c", 0, 0.4212, 0.25], ["Cu", "4a", 0, 0, 0], ["Zn", "4c", 0, 0.8227, 0.25], ["Zn", "8g", 0.2484, 0.6473, 0.25]], "relaxed_in": "r²SCAN", "before_relaxation": {"source": "a calculated one from the Alexandria database", "space_group": "Cmcm", "cell": {"a": 5.242, "b": 12.315, "c": 4.976}, "sites": [["Mg", "4c", 0, 0.4195, 0.25], ["Cu", "4a", 0, 0, 0], ["Zn", "4c", 0, 0.8225, 0.25], ["Zn", "8g", 0.2486, 0.647, 0.25]]}}, "notes_on_the_results": {"notes": ["In a separate calculation of its elastic constants at 0 K, a strain lowered the structure's energy, so it came out mechanically unstable. These values are for it undistorted.", "No lower state came from starting with parallel spins."]}, "run_times": {"relaxation_and_ground_state": ["The learned potential PET-MAD, first guess at the structure, which DFT may not use (10 atoms): 12 s on 4 vCPUs (AMD EPYC).", "r²SCAN single point, 5 runs (10 atoms): from 9 s (200 k-points, light settings) to 21 s (560 k-points) on 4 vCPUs (AMD EPYC), summing to 70 s.", "r²SCAN relaxation, 2 runs (10 atoms): 9 s (256 k-points, 6 steps) and 18 s (560 k-points, 4 steps) on 16 vCPUs (AMD EPYC).", "r²SCAN single point with band energies (10 atoms, 288 k-points, bands at 256 k-points): 19 s on 16 vCPUs (Intel Xeon).", "Together these used 18 vCPU-minutes."]}}